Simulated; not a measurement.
{"material": "amorphous SiO₂/largely crystalline HfO₂ with an oxide layer of 75% Pb and 25% Th", "family": "dipole layers between amorphous silica and largely crystalline hafnia", "design": {"dopant": "Pb", "codopant": "Th", "share": 25}, "added_cations_1e14_per_cm2": {"Pb": 5.44, "Th": 1.81}, "method": "Learned potentials made this structure. NEP89 quenched the two films, and PET-MAD relaxed them, and then, with every mass set to 25 u, melted the middle of the stack at 5000 K, held it at 3200 K for 4.5 ps, cooled it to 1400 K in 9 ps and then to 100 K, and relaxed it. r²SCAN at 500 eV (PAW, Γ point, dipole correction) then relaxed it for up to 12 steps, towards 0.12 eV/Å. Atoms tagged 0 stayed where the potentials put them, and those tagged 2 moved as one body. The undoped stacks' and crystalline oxides' values were calculated beforehand in the DFT code, with the same PAW files. A threshold shift is the vacuum step of a blank, which is the same stack with a layer of HfO₂, less this stack's.", "check_against_measurements": "This method missed its check: for six elements, differences between mean shifts were 0.32 V off, where 0.25 was allowed and predicting no change gives 0.44. That supports a large change's direction, and not its size. The other quantities are unchecked. No measured shift was compared for Pb. No measured shift was compared for Th.", "limits": "There is no silicon channel, gate metal or fixed charge, and the layer was put at the interface by hand. The potentials have no explicit long-range electrostatics. PET-MAD's energies favour large dipoles more than r²SCAN's do, so it probably exaggerates differences between layers. The slab's free faces can set its gap. The melt's height is fixed by an assumed volume for each oxide, which the added thickness mostly repeats.", "note": "This is one small glass. Its step scatters from glass to glass by 0.6 to 1.2 V, depending on the layer, so only the mean of many is a prediction. A state's shares are as the DFT code divides it among the atoms, and another division would give other shares.", "zero_of_the_shifts": "The blank only adds HfO₂ to HfO₂, which should shift nothing, yet its vacuum step lies 0.26 ± 0.05 V from that of the stack with no layer, for an unknown cause. So the zero of these shifts is unsure by about that much, and those from the blank were mostly more negative than the measured ones.", "threshold_shift_of_all_cells_V": {"mean": -0.705, "standard_error": 0.078, "cells": 128, "mean_from_the_stack_with_no_layer": -0.44}, "r2SCAN": {"vacuum_step_hafnia_less_silica_eV": -0.827, "slab_gap_eV": 3.406, "highest_filled_state_shares": {"O": 0.78, "Si": 0.01, "Hf": 0.03, "Pb": 0.17, "Th": 0.0}, "lowest_empty_state_shares": {"O": 0.41, "Si": 0.03, "Hf": 0.01, "Pb": 0.54, "Th": 0.02}, "threshold_shift_V": -0.601, "largest_force_left_eV_per_angstrom": 0.092, "dopants": {"Pb": {"effective_coordination_number": 3.8, "oxygen_bond_angstrom": 2.378, "share_of_its_oxygens_on_Si": 0.71, "share_of_its_oxygens_on_Hf": 0.47}, "Th": {"effective_coordination_number": 5.88, "oxygen_bond_angstrom": 2.345, "share_of_its_oxygens_on_Si": 0.18, "share_of_its_oxygens_on_Hf": 0.82}}, "Si_O_Si_bridges": 41, "oxygens_on_one_Si": 14, "O_O_bonds": 0}, "structure_from_the_learned_potentials": {"cell_angstrom": [10.5, 10.5, 30.0], "elements": "O Si Si Si O O O Si O O O Si Si O Si O Si Si Si O Si O O Si O O O Si Si O O O O O Si O O Si O O Si O O O O Si O O Si O O O O Si O Si O O O Si Si O O Si O O O O O O O O O O O O O O O Hf O O O Hf O O O Hf O O Hf O Hf O O O O Hf O O O Hf O O Hf O O Hf Hf Hf O O O Hf O Hf O O O O O Hf Hf Hf Hf O O O Hf Hf O O Hf O O O Hf Hf Hf O Hf O O O O Pb Pb Pb O O O O Th Th Pb O O Pb O O O Pb", "tags": "001111000001101110010001101001100011101001111100110101001111100011011110122121111112121212212111211222211221211221212212121221111222122211212221111111111111111111", "positions_angstrom": [[3.377, 3.662, 6.114], [4.443, 4.417, 7.098], [7.228, 6.642, 9.245], [4.763, 0.22, 15.182], [9.442, 8.007, 12.23], [2.645, 9.14, 13.245], [4.053, 10.207, 8.563], [3.452, 9.07, 7.56], [10.32, 10.194, 5.928], [0.429, 7.787, 7.211], [9.6, 4.135, 7.426], [3.307, 10.463, 12.558], [4.793, 0.248, 9.895], [0.727, 4.237, 5.471], [9.35, 2.451, 15.733], [4.404, 1.79, 9.966], [2.622, 7.768, 14.149], [1.226, 7.245, 8.56], [0.24, 4.218, 8.544], [7.89, 4.209, 11.944], [5.361, 7.169, 7.043], [0.87, 9.965, 8.383], [9.397, 2.346, 5.437], [9.758, 7.211, 10.836], [0.866, 1.338, 10.112], [4.699, 8.564, 6.656], [8.252, 2.149, 10.804], [9.644, 3.925, 5.839], [10.428, 0.563, 9.058], [2.193, 1.15, 12.306], [9.11, 10.453, 9.818], [4.219, 6.012, 6.976], [7.773, 5.666, 8.07], [6.551, 6.678, 6.051], [1.426, 2.233, 11.327], [5.161, 3.922, 11.127], [9.94, 3.705, 9.796], [0.819, 9.331, 6.883], [9.396, 3.999, 16.155], [2.749, 7.837, 8.398], [1.814, 3.294, 6.317], [8.498, 7.457, 9.785], [3.443, 0.16, 16.048], [4.428, 0.547, 13.577], [8.43, 1.569, 16.8], [4.786, 5.682, 14.302], [6.019, 4.172, 6.706], [0.948, 5.666, 8.656], [7.86, 0.575, 10.671], [6.433, 0.192, 9.934], [9.992, 1.498, 7.805], [1.097, 7.21, 14.299], [1.41, 1.772, 5.907], [4.023, 3.326, 10.102], [2.364, 9.515, 6.432], [7.235, 5.285, 6.561], [5.46, 6.248, 15.681], [2.525, 3.344, 10.804], [0.571, 7.74, 9.99], [9.215, 3.456, 11.201], [6.38, 4.856, 11.675], [4.112, 3.984, 8.623], [5.928, 7.349, 8.571], [10.37, 1.303, 6.223], [6.578, 5.994, 10.584], [0.076, 2.907, 12.058], [1.483, 3.366, 7.915], [7.692, 0.14, 12.239], [4.108, 10.04, 11.203], [9.935, 5.668, 11.374], [5.928, 5.376, 13.146], [8.346, 4.826, 5.444], [8.635, 0.745, 20.988], [3.46, 5.418, 22.745], [10.458, 0.167, 22.742], [0.4, 9.639, 16.609], [6.958, 7.945, 22.555], [3.83, 5.592, 18.068], [4.732, 4.003, 20.437], [3.476, 5.71, 20.044], [5.221, 6.491, 20.974], [3.481, 0.381, 19.378], [7.434, 7.765, 18.276], [10.46, 3.944, 24.131], [1.664, 6.419, 20.929], [8.708, 2.65, 24.502], [0.929, 7.34, 18.366], [1.709, 1.28, 23.025], [9.452, 7.253, 16.354], [5.208, 7.902, 24.51], [3.46, 3.942, 24.128], [5.787, 9.18, 20.418], [5.211, 1.28, 23.025], [3.738, 6.725, 13.588], [2.186, 3.944, 19.974], [5.78, 1.457, 15.564], [3.458, 2.691, 22.542], [6.786, 0.426, 20.231], [5.208, 1.368, 20.992], [1.713, 5.09, 24.562], [3.459, 0.164, 22.739], [8.709, 6.536, 23.042], [1.708, 2.65, 24.496], [6.749, 0.094, 18.236], [3.497, 2.346, 20.177], [8.709, 10.347, 24.559], [10.46, 5.42, 22.749], [6.904, 7.387, 20.214], [10.458, 9.2, 24.138], [0.028, 0.393, 20.359], [7.023, 5.454, 19.405], [5.209, 2.649, 24.497], [10.452, 2.695, 22.544], [0.894, 7.783, 16.499], [5.21, 5.089, 24.56], [0.223, 7.657, 20.183], [10.45, 7.947, 22.556], [8.706, 7.904, 24.517], [1.405, 9.284, 20.64], [6.958, 2.693, 22.542], [10.351, 2.052, 19.274], [8.708, 1.283, 23.028], [6.834, 3.92, 20.673], [5.211, 6.532, 23.038], [6.96, 3.942, 24.13], [6.66, 3.98, 16.934], [3.514, 7.76, 19.453], [0.289, 1.717, 15.52], [3.511, 9.306, 20.543], [3.459, 9.198, 24.134], [6.961, 5.418, 22.747], [1.71, 10.345, 24.556], [0.066, 3.725, 20.277], [5.208, 10.345, 24.557], [1.706, 7.904, 24.509], [8.711, 5.091, 24.563], [4.697, 4.386, 16.832], [6.491, 1.989, 17.451], [6.959, 9.198, 24.136], [1.734, 1.455, 20.987], [1.709, 6.533, 23.039], [6.96, 0.165, 22.742], [3.457, 7.943, 22.554], [8.753, 3.996, 21.035], [4.483, 2.674, 17.898], [4.748, 8.079, 17.104], [7.115, 8.708, 13.371], [1.772, 1.045, 17.155], [6.993, 2.405, 19.395], [4.1, 4.324, 14.888], [8.797, 7.078, 20.842], [2.861, 7.953, 15.759], [8.466, 5.507, 17.556], [8.56, 9.481, 17.107], [6.659, 2.136, 13.429], [8.675, 2.183, 14.247], [10.06, 5.093, 18.964], [10.051, 0.27, 13.728], [5.618, 9.344, 15.222], [8.476, 9.591, 14.865], [9.692, 9.425, 19.24], [9.692, 6.154, 13.587]]}, "structure_after_r2SCAN": {"cell_angstrom": [10.5, 10.5, 30.0], "elements": "O Si Si Si O O O Si O O O Si Si O Si O Si Si Si O Si O O Si O O O Si Si O O O O O Si O O Si O O Si O O O O Si O O Si O O O O Si O Si O O O Si Si O O Si O O O O O O O O O O O O O O O Hf O O O Hf O O O Hf O O Hf O Hf O O O O Hf O O O Hf O O Hf O O Hf Hf Hf O O O Hf O Hf O O O O O Hf Hf Hf Hf O O O Hf Hf O O Hf O O O Hf Hf Hf O Hf O O O O Pb Pb Pb O O O O Th Th Pb O O Pb O O O Pb", "tags": "001111000001101110010001101001100011101001111100110101001111100011011110122121111112121212212111211222211221211221212212121221111222122211212221111111111111111111", "positions_angstrom": [[3.377, 3.662, 6.114], [4.443, 4.417, 7.098], [7.268, 6.684, 9.227], [4.859, 0.169, 15.114], [9.486, 8.278, 12.144], [2.767, 9.064, 13.174], [4.053, 10.207, 8.563], [3.452, 9.07, 7.56], [10.32, 10.194, 5.928], [0.429, 7.787, 7.211], [9.6, 4.135, 7.426], [3.38, 10.414, 12.514], [4.853, 0.221, 9.856], [0.727, 4.237, 5.471], [9.46, 2.436, 15.429], [4.547, 1.782, 9.947], [2.776, 7.679, 14.053], [1.226, 7.245, 8.56], [0.24, 4.218, 8.544], [8.007, 4.138, 11.831], [5.361, 7.169, 7.043], [0.87, 9.965, 8.383], [9.397, 2.346, 5.437], [9.784, 7.414, 10.793], [0.889, 1.362, 10.059], [4.699, 8.564, 6.656], [8.267, 2.027, 10.686], [9.644, 3.925, 5.839], [10.428, 0.563, 9.058], [2.234, 1.054, 12.234], [9.157, 10.369, 9.809], [4.219, 6.012, 6.976], [7.773, 5.666, 8.07], [6.551, 6.678, 6.051], [1.49, 2.18, 11.304], [5.259, 3.939, 11.054], [9.95, 3.782, 9.834], [0.819, 9.331, 6.883], [9.489, 4.014, 15.759], [2.749, 7.837, 8.398], [1.814, 3.294, 6.317], [8.512, 7.573, 9.717], [3.6, 0.026, 16.05], [4.439, 0.567, 13.551], [8.58, 1.619, 16.581], [4.942, 5.632, 14.213], [6.019, 4.172, 6.706], [0.948, 5.666, 8.656], [7.855, 0.45, 10.607], [6.48, 0.084, 9.796], [9.992, 1.498, 7.805], [1.246, 7.146, 14.209], [1.41, 1.772, 5.907], [4.1, 3.302, 10.091], [2.364, 9.515, 6.432], [7.235, 5.285, 6.561], [5.648, 6.202, 15.566], [2.611, 3.28, 10.813], [0.604, 7.856, 9.935], [9.238, 3.255, 11.156], [6.512, 4.824, 11.607], [4.112, 3.984, 8.623], [5.928, 7.349, 8.571], [10.37, 1.303, 6.223], [6.699, 6.025, 10.589], [0.115, 2.811, 12.011], [1.483, 3.366, 7.915], [7.617, 0.066, 12.164], [4.216, 10.018, 11.179], [10.012, 5.918, 11.36], [6.105, 5.297, 13.098], [8.346, 4.826, 5.444], [8.934, 0.828, 20.84], [3.756, 5.47, 22.592], [10.755, 0.219, 22.588], [0.636, 9.634, 16.544], [7.255, 7.998, 22.401], [4.12, 5.645, 17.957], [5.028, 4.039, 20.291], [3.751, 5.74, 19.933], [5.527, 6.524, 20.815], [3.735, 0.407, 19.226], [7.655, 7.786, 18.1], [10.756, 3.996, 23.977], [1.94, 6.45, 20.788], [9.004, 2.702, 24.349], [1.15, 7.282, 18.27], [2.006, 1.333, 22.871], [9.673, 7.288, 16.26], [5.505, 7.955, 24.357], [3.756, 3.995, 23.974], [6.094, 9.205, 20.273], [5.507, 1.332, 22.871], [3.902, 6.66, 13.468], [2.468, 3.988, 19.776], [5.878, 1.409, 15.491], [3.754, 2.744, 22.388], [7.08, 0.46, 20.118], [5.481, 1.38, 20.835], [2.01, 5.143, 24.408], [3.756, 0.217, 22.585], [9.006, 6.588, 22.888], [2.005, 2.702, 24.342], [7.02, 0.108, 18.123], [3.786, 2.38, 19.974], [9.006, 10.399, 24.405], [10.756, 5.472, 22.596], [7.199, 7.404, 20.046], [10.755, 9.252, 23.984], [0.325, 0.405, 20.236], [7.332, 5.471, 19.232], [5.506, 2.701, 24.343], [10.748, 2.748, 22.39], [1.116, 7.768, 16.42], [5.506, 5.142, 24.407], [0.505, 7.727, 20.081], [10.747, 7.999, 22.402], [9.003, 7.956, 24.363], [1.712, 9.332, 20.521], [7.254, 2.746, 22.389], [10.664, 1.97, 19.038], [9.005, 1.335, 22.874], [7.143, 3.954, 20.521], [5.508, 6.584, 22.885], [7.257, 3.994, 23.976], [6.823, 3.962, 16.797], [3.786, 7.807, 19.326], [0.382, 1.672, 15.244], [3.822, 9.362, 20.41], [3.756, 9.251, 23.98], [7.258, 5.471, 22.593], [2.007, 10.398, 24.402], [0.355, 3.685, 19.998], [5.505, 10.397, 24.403], [2.003, 7.956, 24.355], [9.008, 5.144, 24.409], [4.872, 4.371, 16.729], [6.695, 1.974, 17.331], [7.256, 9.25, 23.983], [2.008, 1.525, 20.826], [2.006, 6.585, 22.885], [7.257, 0.217, 22.588], [3.754, 7.995, 22.4], [9.081, 4.028, 20.825], [4.683, 2.682, 17.83], [4.928, 8.062, 17.05], [7.138, 8.606, 13.339], [1.88, 1.14, 16.908], [7.254, 2.426, 19.251], [4.228, 4.287, 14.795], [9.093, 7.077, 20.685], [3.058, 7.839, 15.658], [8.652, 5.476, 17.308], [8.806, 9.496, 17.004], [6.641, 2.099, 13.342], [8.712, 2.093, 14.0], [10.306, 4.848, 18.546], [10.049, 0.115, 13.468], [5.72, 9.307, 15.047], [8.568, 9.531, 14.77], [9.94, 9.419, 19.165], [9.738, 6.284, 13.508]]}, "run_times": ["melt and quench of 2 cells with the learned potential PET-MAD, 64 runs (162 atoms): 2,107 to 6,017 s each on 4 vCPUs (AMD EPYC, Intel Xeon).", "r²SCAN relaxation, 128 runs (162 atoms): 150 to 1,161 s each on 16 vCPUs (AMD EPYC, Intel Xeon).", "HSE06 single point, 4 runs (162 atoms): 513 to 1,019 s each on 16 vCPUs (AMD EPYC, Intel Xeon)."]}